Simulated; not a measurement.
{"formula": "CuGaO2", "space_group": "R-3m", "property": "the optical frequencies, with the atoms that move in each", "method": {"name": "lattice dynamics at Γ, starting from the crystal as relaxed in SCAN", "program": "VASP 6.6.1", "run_in": "SCAN", "as_run": ["VASP calculated the vibrations at Γ from displacements in SCAN, for the relaxed crystal."], "in_general": "The harmonic frequencies at the zone centre of the primitive cell are calculated in the ground state's own method and magnetic order, for a metal or an insulator. They leave out the longitudinal shift, anharmonicity and the rest of the zone, so they can't show that a crystal is stable. Against 15 or more crystals' measurements, r²SCAN's and HSE06's highest frequency was typically 2 or 3% off, more if soft. Our DFT code gives the force constants, or VASP the forces on displaced atoms, from which our own scripts take them. The scripts impose the crystal's symmetry and the acoustic sum rule, and find the modes."}, "notes": ["VASP calculated the vibrations at Γ from displacements in SCAN, for the relaxed crystal."], "structure": {"cell": {"a": 2.969, "c": 17.119}, "sites": [["Cu", "3a", 0, 0, 0], ["Ga", "3b", 0, 0, 0.5], ["O", "6c", 0, 0, 0.1078]], "relaxed_in": "SCAN", "starting_structure": "a calculated one from the Materials Project"}, "values": {"lowest_optical_vibration_at_Γ_in_cm⁻¹": 134, "highest_vibration_at_Γ_without_the_longitudinal_shift_in_cm⁻¹": 719}, "notes_on_the_results": {"notes": ["Optical vibrations at Γ in cm⁻¹, each with the element that has the largest share of its kinetic energy: 134 (×2, 60% Cu), 348 (52% Ga), 370 (×2, 100% O), 390 (×2, 76% O), 616 (80% O), 719 (100% O). In a polar crystal these are the transverse frequencies.", "Each element's frequency in cm⁻¹, if one of its atoms moved in every primitive cell, all in step, with the other atoms held, as a root mean square over sites and directions: Cu 214, Ga 236 and O 470. That leaves out the forces between an atom and its own copies, the nearest 3.0 Å away, so an atom that moved alone could be far faster. The root mean square of all the frequencies at Γ, with the three acoustic ones as zero, is 369 cm⁻¹."]}, "run_times": {"this_calculation": ["VASP, SCAN forces in one displaced cell for Γ phonons, 6 runs (4 atoms, 432 k-points): 4.0 to 13 min each on 16 vCPUs (AMD EPYC), summing to 58 min."]}}